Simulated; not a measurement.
{"formula": "Sr2RhPt3", "space_group": "R-3m", "property": "electric field gradients and quadrupole couplings", "method": {"name": "r²SCAN", "program": "dft", "known_error": "These runs use's own PAW data, which differ from the ground state's."}, "notes": ["The gradients are for atoms at rest. Vzz is the tensor's principal value of largest size. A coupling is the size of eQVzz/h, for the isotope's tabulated quadrupole moment Q (Stone, IAEA, INDC(NDS)-0833, 2021).", "Spin–orbit coupling is left out, which can move the gradients at and beside Pt. In our tests it moved some heavy elements' by next to nothing, and Bi's in Bi₂Se₃ by over half.", "We haven't compared a gradient at Pt with measurement, so the known error doesn't cover it."], "caution": "Some of these results are doubtful; see the notes after them.", "structure": {"cell": {"a": 5.497, "c": 13.478}, "sites": [["Sr", "6c", 0, 0, 0.3744], ["Rh", "3a", 0, 0, 0], ["Pt", "9d", 0.5, 0, 0.5]], "relaxed_in": "r²SCAN", "starting_structure": "a guess, made by putting other elements into another crystal's structure, and relaxing or resizing it with learned potentials"}, "values": {"sites": {"Sr": {"Vzz_1e21_V_per_m2": -0.05, "asymmetry": 0.0, "isotope": "87Sr", "quadrupole_coupling_size_MHz": 0.362, "highest_NQR_line_MHz": 0.06}, "Rh": {"Vzz_1e21_V_per_m2": -5.81, "asymmetry": 0.0}, "Pt": {"Vzz_1e21_V_per_m2": -26.6, "asymmetry": 0.14, "Vzz_axis": "at 34° to its shortest bond (to Pt)"}}}, "ground_state": {"method": "r²SCAN", "program": "dft", "energy_above_hull_meV_per_atom": 0, "magnetic_order": "none"}, "notes_on_the_results": {"notes": ["Among the atoms of Pt, Vzz lies along 3 different directions.", "By Löwdin's projections in the DFT code, Pt's d orbitals hold 9.01 electrons, and dxy + dx²−y² − (dxz + dyz)/2 − dz² is +0.18, with z along the axis of Vzz. These counts move charge from anions to cations, so they compare only between sites with like neighbours, and to about 0.03 electron. A positive imbalance makes Vzz more positive, but uneven p orbitals, which aren't counted, often outweigh it.", "The gradient at Pt is what is left of large parts that cancel.", "At Sr and Rh, a coarser mesh of k-points may change the gradient by up to a quarter, or by 0.04 × 10²¹ V/m² where it is small."]}, "run_times": {"this_property": ["r²SCAN single point with electric field gradients (6 atoms, 15×15×15 k-mesh): 44 s on 4 vCPUs (Intel Xeon).", "r²SCAN single point with electric field gradients on a coarser k-mesh as a check (6 atoms, 12×12×12 k-mesh): 15 s on 4 vCPUs (Intel Xeon).", "r²SCAN single point (6 atoms, 9×9×9 k-mesh): 13 s on 4 vCPUs (AMD EPYC).", "Together these used 4.8 vCPU-minutes."]}}